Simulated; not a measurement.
{"fragment": "Zr(cyclo[CCHCHCHCH])", "formula": "ZrC5H4", "face": "ZrSi₂(021)", "about": "Part of a network of reactions for the thermal atomic layer deposition of ZrSi2 on itself. The slab was cut from the crystal at rev-vdW-DF2's lattice (a = 3.698, b = 14.789, c = 3.674 Å), and is 8.9 Å thick, with its lowest 56% of atoms held and Si outermost. In rev-vdW-DF2 it had the lowest surface energy, by only 2.8%, of 36 endings of 9 low-index faces that aren't polar, each in its smallest cell, at chemical potentials midway between those of the film's equilibria with its two neighbouring solids. In rev-vdW-DF2's tests of this slab with Cl, CO and an adatom, a finer k-mesh than the energies' moved an energy of adsorption by up to 0.02 eV (1.3%), a wider cell (where the site was the same) by 0.03 eV (2.3%), and more held layers by 0.10 eV (7.1%), where the percentages are of those energies' mean size. By rev-vdW-DF2's static energies this ending would take up more Si even at the film's Si-poor limit, so a lone fragment here binds to a face that would probably be partly covered.", "method": "Plane-wave PAW DFT. rev-vdW-DF2 made the structures and vibrations, from starts that learned potentials proposed, and r²SCAN+rVV10, optB88-vdW and RPBE are single points on those structures. optB88-vdW is close kin to rev-vdW-DF2, so their agreement shows little, and RPBE has no dispersion, so it binds large fragments too weakly. A star marks what is adsorbed. Each fragment is alone in its cell on a clean face, where a film that grows is crowded and rough. Energies are electronic, with no zero-point energy unless they say so. The slab is Zr18Si36, with its lowest 30 atoms held, in a cell of 0.92 nm² by 27.5 Å, with a dipole correction. Its k-mesh is 2×2 shifted for structures and 3×3 for energies, which are extrapolated from a Gaussian smearing of 0.2 eV. Each energy had a search for lower electronic states. rev-vdW-DF2's also tested for a magnet, and the other methods have spin only where it found one. Free molecules and solids were relaxed in rev-vdW-DF2 too, in cells and meshes of their own, and each method has one cutoff for them and the slab. Atoms count as bonded within 1.22 times the sum of their covalent radii plus 0.1 Å, and hollows of different stacking aren't told apart. Wavenumbers are with the slab held still, so by the reduced mass the stretch of a bond to one of its atoms is too low, by up to about half where that atom is much the lighter.", "search": "The learned potential PET-MAD relaxed 112 starts, which were made by docking it at random sites. It then tried 96 changes to the lowest. Another learned potential relaxed 144 more starts. DFT relaxed 5 of the proposed structures.", "known_errors": ["Against 9 binding energies of H, O and small molecules on Ru, Rh and Ir, derived from measurements, the mean absolute error was 0.33 eV (29% of the mean size) in rev-vdW-DF2, 0.49 (43%) in r²SCAN+rVV10, 0.33 (29%) in optB88-vdW and 0.29 (25%) in RPBE. In rev-vdW-DF2, all of them were too strong. RPBE's error is mostly that of NH₃ and two alkanes, which it binds too weakly or not at all. In rev-vdW-DF2, 7 differences between them of over 0.2 eV (0.61 on average) were 25% off, and 100% had the right sign. So rev-vdW-DF2 missed our pass mark (0.2 eV and 25%, with differences under 50% off and 85% right in sign). Trends between faces are barely tested. No measured case had a halogen, a precursor or a large ligand, or was on Mo or a compound.", "In all 26 whole reactions that were checked against tabulated enthalpies (of metal halides, carbonyls and RuO₄), all four methods put the way from the gaseous precursor to the film too far uphill, by a mean 1.6 to 1.9 eV a molecule (47% to 57% of the mean size). Their spread doesn't show this error, and how it's shared among the steps is unknown.", "A random 75 early fragments were searched again, about three times as hard and from another seed. In rev-vdW-DF2 that found a state over 0.1 eV lower (3% of a mean formation energy) in 6 of them, by at most 0.8 eV. The larger ones among them had had about 50 to 65 starts on PET-MAD, where later ones have 112."], "first_starts_that_became_something_else_on_PET-MAD": {"ZrH(cyclo[CCCHCHCH])*": 6, "ZrH(cyclo[CCHCCHCH])*": 1}, "formation_energy_eV": {"reaction": "Zr(solid) + 5 CH4(g) → Zr(cyclo[CCHCHCHCH])* + 8 H2(g)", "rev-vdW-DF2": 3.63, "r²SCAN+rVV10": 4.19, "optB88-vdW": 3.69, "RPBE": 5.14, "range": "1.51 eV, 36% of their mean size (0.56 eV without RPBE)", "signs": "agree"}, "in_rev-vdW-DF2": {"bonded": "Zr to 3 Si and 3 Zr; C to 1 Si", "bonds_to_the_slab_Å": {"Zr1–Si(s)": [2.57, 2.57, 2.77], "Zr1–Zr(s)": [3.17, 3.17, 3.58], "C2–Si(s)": [1.89]}, "own_bonds_Å": {"Zr1–C2": 2.51, "Zr1–C3": 2.48, "C2–C3": 1.45, "Zr1–C5": 2.49, "C3–C5": 1.43, "Zr1–C7": 2.49, "C5–C7": 1.42, "Zr1–C9": 2.48, "C2–C9": 1.45, "C7–C9": 1.42}, "bader_charge_e": -0.05, "bader_charges_e": {"Zr1": 1.31, "C2": -0.88, "C3": -0.21, "C5": -0.15, "C7": -0.15, "C9": -0.21}, "work_function_eV": {"clean": 4.95, "with_it": 3.97}, "d_band_centre_of_the_bonded_atoms_when_clean_eV": 1.3, "largest_move_of_a_slab_atom_Å": 0.3, "poses_and_their_eV_above_it_on_the_structures_mesh": [["Zr to 3 Si and 3 Zr; C to 1 Si", 0.0], ["Zr to 4 Si and 2 Zr; C to 1 Si", 0.03], ["Zr to 4 Si and 2 Zr; C to 1 Si", 0.16], ["Zr to 2 Si and 2 Zr; C to 1 Si and 1 Zr", 0.49], ["Zr to 4 Si and 1 Zr; C to 1 Si", 0.55]], "structure_Å": "Zr1 0.00 0.00 0.77; C2 -2.04 1.37 1.27; C3 -2.20 0.09 1.91; H4 -3.02 -0.61 1.74; C5 -1.22 -0.04 2.94; H6 -1.11 -0.89 3.62; C7 -0.42 1.14 2.94; H8 0.40 1.36 3.62; C9 -0.91 2.00 1.92; H10 -0.57 3.02 1.74; Si(s) 0.12 -0.08 -2.00; Zr(s) 2.42 -1.63 -1.31; Zr(s) -0.43 2.54 -1.08; Zr(s) -2.51 -0.57 -1.08; Si(s) -0.25 -2.29 -0.38; Si(s) 2.02 1.09 -0.38; Si(s) -3.21 2.16 0.02"}, "run_times": ["a search for a fragment's poses with the learned potential PET-MAD (64 atoms): 430 s on 16 vCPUs (AMD EPYC).", "relaxations with a learned potential, and not DFT (64 atoms): 17 s on one shared H100.", "rev-vdW-DF2 relaxation of a slab, 6 runs (54 to 64 atoms): 18 to 299 s each on 16 vCPUs (AMD EPYC, Intel Xeon).", "rev-vdW-DF2 single point on a slab, with a search for lower electronic states, 4 runs (54 to 64 atoms): 10 to 443 s each on 16 vCPUs (AMD EPYC, Intel Xeon).", "r²SCAN+rVV10 single point on a slab, with a search for lower electronic states, 2 runs (54 to 64 atoms): 113 to 227 s each on 16 vCPUs (AMD EPYC, Intel Xeon).", "optB88-vdW single point on a slab, with a search for lower electronic states, 2 runs (54 to 64 atoms): 31 to 75 s each on 16 vCPUs (AMD EPYC, Intel Xeon).", "RPBE single point on a slab, with a search for lower electronic states, 2 runs (54 to 64 atoms): 22 to 42 s each on 16 vCPUs (AMD EPYC, Intel Xeon).", "rev-vdW-DF2 force constants of an adsorbate by finite differences in the DFT code, 2 runs (64 atoms): 333 to 453 s each on 16 vCPUs (AMD EPYC, Intel Xeon)."]}